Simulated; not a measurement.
{"formula": "C4H16Cl4CuN6", "space_group": "C2/c", "property": "refractive index and optical absorption", "method": {"name": "r²SCAN+rVV10 by independent particles, moved to HSE06's gap, without excitons, local fields, phonons or spin–orbit coupling", "program": "dft", "known_error": "We have no test on magnets, and in our tests on 54 other crystals with direct gaps over 1.2 eV, it missed the refractive index measured below the gap by 3% on average."}, "notes": ["The onsets share the error of HSE06's gap. In our tests on 44 magnetic insulators of 3d metals, HSE06 missed the measured gap, mostly an edge of absorption, by 0.7 eV on average, and was usually too wide.", "Coordinates of k are in the reciprocal axes of the conventional cell.", "The remaining notes are on the crystal's structure and ground state.", "r²SCAN binds monovalent Cu in halides too weakly against divalent Cu and the metal, by 0.3 to 0.5 eV for each Cu atom in our tests against measurement. So it makes the real CuCl, CuBr and CuI unstable, and halides with less Cu too stable.", "Without a U, the gap in r²SCAN+rVV10 of a compound with moments on an open d shell can be several times too narrow.", "r²SCAN+rVV10 can choose the wrong magnetic order, or give one to a crystal that really has none."], "caution": "Some of these results are doubtful; see the notes after them.", "structure": {"cell": {"a": 11.037, "b": 7.779, "c": 15.532, "beta": 103.95}, "sites": [["Cu", "4e", 0, 0.1502, 0.25], ["C", "8f", 0.0399, 0.3732, 0.8554], ["C", "8f", 0.1619, 0.427, 0.0062], ["N", "8f", 0.0691, 0.3457, 0.9504], ["N", "8f", 0.1973, 0.3784, 0.0909], ["N", "8f", 0.2205, 0.4424, 0.4783], ["H", "8f", 0.0035, 0.5029, 0.8386], ["H", "8f", 0.032, 0.2814, 0.6746], ["H", "8f", 0.0313, 0.2429, 0.9742], ["H", "8f", 0.1221, 0.3534, 0.8289], ["H", "8f", 0.1493, 0.2843, 0.1134], ["H", "8f", 0.2026, 0.4077, 0.4135], ["H", "8f", 0.1972, 0.0965, 0.4818], ["H", "8f", 0.2537, 0.0377, 0.864], ["Cl", "8f", 0.0062, 0.0682, 0.1112], ["Cl", "8f", 0.2004, 0.2345, 0.2893]], "relaxed_in": "r²SCAN+rVV10", "starting_structure": "a measured one from the Crystallography Open Database"}, "values": {"refractive_index_at_long_wavelengths": 1.68, "electronic_permittivity": 2.81, "refractive_index_at_589_nm": 1.72, "refractive_index_at_589_nm_by_polarisation": {"along b": 1.64, "at 5° from a": 1.7, "nearly perpendicular to the ab plane": 1.82}, "birefringence_at_long_wavelengths": 0.141, "birefringence_at_589_nm": 0.187, "abbe_number": 13, "onset_of_direct_absorption_at_1_per_μm_eV": 2.98, "onset_above_band_gap_eV": 0.04, "onset_of_direct_absorption_at_10_per_μm_eV": 2.98, "direct_absorption_at_589_nm_per_μm": 0, "efficiency_of_an_ideal_solar_cell_0.5_μm_thick_by_direct_absorption_percent": 3.5}, "ground_state": {"method": "r²SCAN+rVV10", "program": "dft", "energy_above_hull_meV_per_atom": 116, "magnetic_order": "antiferromagnetic"}, "notes_on_the_results": {"notes": ["Every transition is moved up by 1.66 eV, which makes the least direct gap 2.98 eV, as in HSE06. The band gap in HSE06 is 2.93 eV, and without phonons nothing is absorbed between the two.", "The transition across r²SCAN+rVV10's least direct gap, at the zone-boundary point k = (0, 0, 0.5), is weak: its Kane energy 2|p|²/m is 0.11 eV, as a mean over polarisations. No transition at that point up to 3.0 eV higher has a mean Kane energy of 1 eV. But absorption is strong just above that gap, so the transition across the least direct gap doesn't describe the edge.", "Some polarisation reaches 1 per μm at 2.98 eV, and each has done so by 3.25 eV. But they don't all reach it at once until 3.54 eV.", "Up to 10 eV, the mean ε₂, smoothed by 0.1 eV, has 5 peaks, of which the lowest in energy and the most prominent are 0.68 at 4.0 eV, 0.57 at 5.2 eV, 1.7 at 5.6 eV and 3.6 at 7.9 eV.", "Sunlight (AM1.5G) offers 2.2 mA/cm² above the band gap of 2.93 eV, of which a film 500 nm thick on a mirror, with no reflection at its front, absorbs 1.5. With only the radiative loss of a perfect absorber with that gap, a film's efficiency would be 3.5%. That is as uncertain as the absorption near the edge.", "The shift exceeds the gap that it corrects, so the strength of the absorption near the edge is uncertain. Where that absorption is strong, the index is uncertain too, even at long wavelengths. In a magnet one shift for all transitions is crude, and those within an ion's own shell, which colour many such crystals, are missing. Local fields, which are strong in a molecule or a molecular ion, would lower the index most along its bonds, and can halve the birefringence.", "The remaining notes are on the crystal's structure and ground state.", "Its volume ends 6% smaller than in the measured structure from which it began. The calculation leaves out thermal and zero-point expansion."]}, "run_times": {"this_property": ["HSE06 single point with band energies (62 atoms, 15 k-points, bands at 5 k-points, spin-polarised): 96 s on 32 vCPUs (Intel Xeon).", "r²SCAN+rVV10 single point with independent-particle optics (62 atoms, 72 k-points, 36-point k-mesh for the optics, 263 bands, k·p interpolation between the k-points, spin-polarised): 3.0 min on 16 vCPUs (Intel Xeon).", "r²SCAN+rVV10 single point with independent-particle optics (62 atoms, 72 k-points, 1 k-point for the optics, 75 empty bands, spin-polarised): 93 s on 16 vCPUs (AMD EPYC).", "Together these used 2.1 vCPU-hours."]}}